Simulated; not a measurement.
{"property": "energy of a planar fault in a random alloy", "host": "ZnSe", "host_structure": "zinc-blende", "alloy": "Zn(1−x)Be(x)Se at x = 0.333", "fault": "intrinsic stacking fault on (1 1 1)", "series": ["The intrinsic stacking fault on (1 1 1) in zinc-blende Zn(1−x)Be(x)Se"], "definition": "The energy is the excess over the same cell before it slips, for each unit of area. It's the mean over six planes, each slipped in turn in its three directions, with no atoms changing places, and so with no segregation. The alloy is taken as random, in the host's structure, and needn't be stable so.", "method": "r²SCAN, with plane waves and PAW, in a leaning periodic cell of 144 atoms with no vacuum, and one fault in its 19 Å. The cell is a special quasirandom one of our own making, with as many guests in each plane, annealed so that their pairs, and the changes in those on slipping, are near a random alloy's. Its volume and atoms were relaxed. After each slip the atoms and the cell's height relaxed again. The plane waves faded out smoothly about a cutoff of 450 eV, with Gaussian smearing of 0.02 eV, and energies are taken to zero width. It was relaxed on 2×2×1 k-points, and its energy is on 3×3×1. The DFT code's search for lower electronic states ran on each final structure, and included magnetic ones. HSE06 and PBEsol repeated every slip as single points on r²SCAN's structures, at 300 and 300 eV. The structures were scaled by 0.994 for PBEsol, which brings the pure host to that functional's own volume. HSE06 took the coarser mesh, and its energies add r²SCAN's change from that to the finer one. There is no spin–orbit coupling, and no vibration or temperature. r²SCAN took 3 such cells, from different seeds, and the energy is their mean. The other methods took the first alone, and add r²SCAN's change from that to the mean. The details below are the first's.", "known_errors": "The changes from the pure host missed their check against six measured alloys, of Cu, Ag, Ni and Ge. All fell, as measured, but five fell too far, and the median error was 91% (19 mJ/m²). In Cu that can take the energy below zero, where the measured ones stay positive. The one semiconductor was GeSi, whose measured change is within its own error. Real alloys needn't be random. Denser k-meshes moved three metallic alloys' energies by about 2 mJ/m² or less, which is up to a third of a small one. Six pure metals in this short cell were within 3 mJ/m² of their own records, which is 16% for Ag. Dilute cells from different seeds can be alike, and then understate the error.", "fault_energy_mJ_per_m2": {"r2SCAN": 22.3, "HSE06": 17.1, "PBEsol": 19.5}, "agreement": "The methods agree on the sign. They span 5.2, or 26% of their mean size.", "by_cell_r2SCAN_mJ_per_m2": [21.8, 23.6, 21.4], "by_slip_mJ_per_m2": {"r2SCAN": [27.8, 26.0, 12.4, 21.3, 14.8, 20.9, 19.2, 23.4, 19.0, 21.0, 19.2, 24.9, 26.6, 22.7, 18.1, 24.6, 26.1, 24.4], "HSE06": [23.3, 21.5, 5.6, 16.2, 8.4, 15.8, 13.6, 18.6, 13.4, 15.6, 13.5, 20.4, 22.2, 17.8, 12.2, 20.0, 21.5, 19.3], "PBEsol": [25.1, 23.1, 9.8, 18.3, 11.8, 17.9, 16.2, 20.6, 16.0, 18.2, 16.3, 21.8, 23.9, 20.0, 15.5, 22.0, 23.6, 21.8]}, "standard_deviation_of_single_slips_r2SCAN_mJ_per_m2": 4.2, "at_the_fault_r2SCAN": {"on_the_coarser_mesh_mJ_per_m2": 21.8, "expansion_along_the_normal_ang": 0.027, "bonds_across_a_plane": {"Be–Se": {"count": 12.0, "mean_ang": 2.27}, "Se–Zn": {"count": 24.0, "mean_ang": 2.444}}}, "before_the_slip_r2SCAN": {"a_ang": 5.497, "a_over_the_host's": 0.9701, "bonds_in_the_cell": {"Be–Se": {"count": 96.0, "mean_ang": 2.271}, "Se–Zn": {"count": 192.0, "mean_ang": 2.44}}, "mean_bader_charges_e": {"Be": 1.64, "Zn": 0.83, "Se": -1.1}, "cell_ang": [[11.661, -6.733, 0.0], [0.0, 13.465, 0.0], [0.0, 0.0, 19.042]], "atoms_ang": ["Be 1.844 1.066 0.479", "Zn 3.873 4.486 0.366", "Zn 5.791 1.099 0.347", "Zn 7.858 4.530 0.303", "Zn 9.729 1.151 0.362", "Be 0.026 11.289 0.383", "Zn 1.952 7.845 0.383", "Zn 3.832 -2.216 0.426", "Zn 5.913 7.882 0.370", "Be 7.772 -2.299 0.431", "Be 9.743 -5.567 0.425", "Zn -0.018 4.407 0.477", "Se 1.784 1.012 2.758", "Se 3.804 4.528 2.817", "Se 5.781 1.131 2.772", "Se 7.781 4.546 2.737", "Se 9.757 1.112 2.780", "Se 0.107 11.274 2.663", "Se 1.983 7.629 2.822", "Se 3.721 -2.214 2.854", "Se 5.966 7.959 2.804", "Se 7.759 -2.344 2.697", "Se 9.743 -5.428 2.717", "Se 0.162 4.390 2.915", "Zn 3.755 2.203 3.586", "Zn 5.804 5.674 3.618", "Zn 7.776 2.265 3.546", "Zn 9.776 5.713 3.505", "Zn 0.093 8.991 3.547", "Be 1.896 -1.131 3.565", "Zn 3.876 8.936 3.628", "Zn 5.789 -1.158 3.593", "Be 7.828 -4.449 3.487", "Zn 9.756 -1.200 3.557", "Be 0.030 2.229 3.543", "Be 1.989 5.522 3.649", "Se 3.730 2.113 6.028", "Se 5.671 5.716 6.052", "Se 7.748 2.294 5.956", "Se 9.714 5.682 5.943", "Se 0.142 9.054 5.976", "Se 2.020 -1.239 5.888", "Se 3.749 8.869 6.060", "Se 5.660 -1.063 6.037", "Se 7.763 -4.423 5.742", "Se 9.747 -1.087 5.983", "Se 0.140 2.279 5.812", "Se 2.090 5.479 5.951", "Zn 0.088 0.014 6.745", "Be 1.951 3.301 6.708", "Be 3.768 -0.047 6.732", "Zn 5.712 3.370 6.727", "Zn 7.726 0.010 6.761", "Zn 9.760 3.397 6.752", "Zn 0.137 6.732 6.743", "Be 1.970 10.077 6.732", "Be 3.815 6.733 6.801", "Zn 5.770 -3.398 6.747", "Zn 7.722 6.824 6.771", "Zn 9.771 -3.410 6.685", "Se -0.026 0.111 9.194", "Se 1.926 3.206 9.000", "Se 3.705 -0.002 9.011", "Se 5.805 3.388 9.133", "Se 7.795 -0.030 9.173", "Se 9.712 3.396 9.172", "Se 0.180 6.776 9.185", "Se 1.916 9.985 8.998", "Se 3.864 6.870 9.091", "Se 5.819 -3.479 9.190", "Se 7.734 6.923 9.222", "Se 9.744 -3.520 9.125", "Be 1.901 1.089 9.859", "Zn 3.805 4.540 9.848", "Zn 5.746 1.083 9.878", "Zn 7.746 4.589 9.929", "Zn 9.789 1.110 9.996", "Zn 0.050 11.249 9.944", "Be 1.987 7.909 9.896", "Zn 3.820 -2.282 9.919", "Be 5.765 7.883 9.925", "Zn 7.811 -2.321 9.966", "Be 9.708 -5.610 9.911", "Zn 0.036 4.449 9.917", "Se 1.959 0.951 12.150", "Se 3.834 4.508 12.275", "Se 5.862 1.103 12.302", "Se 7.751 4.501 12.347", "Se 9.880 1.069 12.434", "Se 0.111 11.146 12.389", "Se 1.931 8.025 12.219", "Se 3.770 -2.318 12.377", "Se 5.649 7.948 12.194", "Se 7.913 -2.177 12.389", "Se 9.706 -5.645 12.146", "Se -0.079 4.552 12.355", "Zn 3.858 2.215 13.071", "Zn 5.785 5.682 13.166", "Zn 7.848 2.223 13.186", "Zn 9.762 5.588 13.131", "Be 0.041 8.997 13.090", "Be 1.939 -1.172 13.050", "Be 3.809 8.982 13.043", "Zn 5.806 -1.171 13.101", "Zn 7.735 -4.522 13.043", "Be 9.765 -1.107 13.115", "Zn 0.025 2.201 13.021", "Zn 1.921 5.735 13.092", "Se 4.081 2.360 15.501", "Se 5.866 5.644 15.631", "Se 7.802 2.399 15.636", "Se 9.606 5.564 15.577", "Se -0.138 9.075 15.352", "Se 1.934 -1.086 15.301", "Se 3.874 8.828 15.339", "Se 5.826 -1.143 15.517", "Se 7.783 -4.697 15.481", "Se 9.734 -1.143 15.349", "Se 0.049 2.233 15.459", "Se 2.105 5.704 15.530", "Zn -0.026 -0.031 16.338", "Zn 2.024 3.383 16.301", "Zn 3.855 0.059 16.271", "Be 5.897 3.457 16.283", "Zn 7.807 0.029 16.291", "Be 9.719 3.427 16.269", "Zn 0.022 6.784 16.197", "Zn 1.927 10.089 16.176", "Be 3.960 6.742 16.240", "Zn 5.825 -3.457 16.252", "Be 7.789 6.691 16.312", "Zn 9.698 -3.404 16.283", "Se -0.029 0.021 18.796", "Se 1.919 3.178 18.733", "Se 3.684 0.079 18.703", "Se 5.871 3.382 18.517", "Se 7.781 -0.163 18.722", "Se 9.894 3.441 18.542", "Se 0.002 6.663 18.619", "Se 1.822 10.167 18.634", "Se 3.935 6.772 18.493", "Se 5.896 -3.263 18.692", "Se 7.948 6.833 18.568", "Se 9.604 -3.430 18.740"]}, "run_times": ["r²SCAN relaxation of the perfect crystal, in the DFT code (2 atoms): 9 s on 8 vCPUs (AMD EPYC).", "r²SCAN relaxation and single point of the perfect alloy, in the DFT code, 3 runs (144 atoms): 976 to 1,247 s each on 16 vCPUs (AMD EPYC 9755).", "r²SCAN relaxation and single point of the alloy, slipped on one plane, in the DFT code, 54 runs (144 atoms): 516 to 3,292 s each on 16 vCPUs (AMD EPYC, AMD EPYC 9755, Intel Xeon).", "HSE06 single points on r²SCAN's structures, in the DFT code (144 atoms): 230 s on one H100.", "PBEsol search for the perfect crystal's volume, in the DFT code (2 atoms): 4 s on 8 vCPUs (AMD EPYC).", "PBEsol single points on r²SCAN's structures, in the DFT code, 19 runs (144 atoms): 135 to 389 s each on 16 vCPUs (AMD EPYC, Intel Xeon)."]}